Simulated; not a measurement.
{"formula": "CuTi2(PO4)3", "space_group": "R-3c", "property": "band gap", "method": {"name": "HSE06, without phonons or spin–orbit coupling, but for the values that name the coupling", "program": "dft", "known_error": "In our tests on 25 oxides of early transition metals to which it gave 2 to 4 eV, HSE06 missed the measured gap, mostly an edge of absorption, by 0.4 eV on average, and was usually too wide."}, "notes": ["Coordinates of k are in the reciprocal axes of the conventional cell.", "The remaining notes are on the crystal's structure and ground state.", "r²SCAN binds monovalent Cu in oxides too weakly against divalent Cu and the metal, by about 0.1 eV for each Cu atom in our test against measurement. So it makes Cu₂O unstable against CuO and Cu, though the real one is stable."], "structure": {"cell": {"a": 8.572, "c": 20.879}, "sites": [["Cu", "6b", 0, 0, 0], ["Ti", "12c", 0, 0, 0.1407], ["P", "18e", 0.2891, 0, 0.25], ["O", "36f", 0.0026, 0.1885, 0.19], ["O", "36f", 0.024, 0.1892, 0.9194]], "relaxed_in": "r²SCAN", "starting_structure": "a calculated one from the Materials Project"}, "values": {"band_gap_eV": 2.13, "gap_type": "direct", "valence_top_at": "Γ", "conduction_bottom_at": "Γ", "least_direct_gap_eV": 2.13, "band_gap_with_spin_orbit_eV": 2.11}, "ground_state": {"method": "r²SCAN", "program": "dft", "energy_above_hull_meV_per_atom": 13, "band_gap_eV": 0.67, "magnetic_order": "none"}, "notes_on_the_results": {"notes": ["The conduction bands are as low at a point near k = (0.1, 0.1, 0), to within 0.01 eV.", "The gap with spin–orbit coupling is HSE06's, less the 0.02 eV that the coupling takes from the gap in r²SCAN on this structure."]}, "run_times": {"this_property": ["HSE06 single point with band energies (36 atoms, 50 k-points, bands at 4 k-points): 2.0 min on 16 vCPUs (AMD EPYC).", "r²SCAN+SOC single point with band energies (36 atoms, 50 k-points, with a search for the band edges over many further k-points): 49 s on 16 vCPUs (AMD EPYC).", "Together these used 45 vCPU-minutes.", "Of these, the runs added for a study of the band edges with spin–orbit coupling (methods run: r²SCAN+SOC) used 13 vCPU-minutes.", "A calculation may also rest on runs that weren't added for it."]}}